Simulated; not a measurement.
{"material": "Hf on GaN(000-1)", "family": "contacts to nitride semiconductors", "design": {"semiconductor": "GaN", "face": "(000-1)", "contact": "Hf"}, "name": "Hf on GaN(000-1)", "semiconductor": "GaN", "semiconductor_face": "(000-1)", "contact": "Hf", "contact_structure": "hcp", "contact_space_group": "P6_3/mmc", "spin": "none, so any magnetic order is left out", "terminating_element": null, "segregated_element": null, "method": "Periodic cells of alternating semiconductor and contact, each with two interfaces and its own orientation of the contact, which takes the strain. The learned potential PET-MAD chose each cell's endings and arrangement. Our DFT code then relaxed all but the semiconductor's middle in r²SCAN (PAW, 480 eV). A barrier joins r²SCAN's Fermi level to the bulk's HSE06 band edges through the electrostatic potential in that middle, with spin–orbit coupling in the valence edge. It is the named face's, and the interface energy is the mean of that face's and the opposite one's. The interface energy is against the bulk semiconductor and the strained contact, whose strain energy is the learned potential's, at the chemical potentials given, and against the pure element for any added atoms. A relaxation has settled once its forces are under 0.12 eV/Å and the next step promises under 0.03 eV, or once they are under 0.35 eV/Å and two steps have gained under 0.03 eV.", "check_against_measurements": {"summary": "This method failed its comparison with measurements on such contacts. Against published electron barriers of 13 contacts on GaN and AlN, it was 1.16 eV off (root mean square), though studies of n-type and p-type layers differ by more than that among themselves. Within one study, the difference between two contacts was 1.00 eV off, which is worse than the 0.42 eV of predicting none. AlGaN₂, BN, most compounds and interface energies are unchecked. That comparison came before the search was made to favour stoichiometric faces, and a rerun of most of its cases was still worse than predicting none. The calculated gaps of GaN and AlN are 3.15 and 5.61 eV, against a measured 3.43 (Liu et al., MRS Proceedings) and 6.02 (Physical Review B 82, 075208, 2010). So these values are this method's, and aren't known to be a real contact's.", "properties": {}}, "notes": ["a negative interface energy may mean that the two crystals gain by reacting, or may come from a free chemical potential's being put in the middle of its range. The barrier is that of the arrangements found, and another search could give a different one", "on this polar face the barrier is rough, as the potential's slope in the semiconductor's middle is followed in a straight line to the face", "every interface is clean and at 0 K; the search lets the outer 3 to 4 Å of each crystal mix, which for a reactive metal can take up most or all of the contact, as that may be only 11 Å thick", "the search is short and can miss the lowest arrangement, and the barriers have no image lowering or band bending", "the k-mesh is shifted to leave out the zone's centre, so states at a band's very edge aren't sampled; a negative barrier means that the Fermi level lies in the band, and its size is rough", "VASP supplied the band edges' small steps from the k-mesh to the true extrema, and the spin–orbit shift", "the search could add or remove outer atoms, so the element that meets the contact needn't be the one that usually ends this face"], "caution": "Some of these results are doubtful; see the notes after them.", "electron_barrier_eV": 0.18, "hole_barrier_eV": 2.97, "hse06_band_gap_eV": 3.15, "interface_energy_J_per_m2": -4.46, "values_are": "means over the cells", "cells_without_a_result": 0, "barrier_standard_error_eV": 0.27, "barrier_standard_error_is": "from the 0.27 eV by which such a contact's cells usually scatter", "chemical_potentials_against_the_elements_eV": {"Ga": -0.65, "N": -0.65, "Hf": 0.0}, "cells": [{"contact_face": "(0001)", "contact_strains_percent": [-0.3, -0.3], "area_angstrom2": 26.4, "formula": "Ga24Hf23N29", "electron_barrier_eV": 0.18, "hole_barrier_eV": 2.97, "interface_energy_J_per_m2": -4.46, "rough_electron_barrier_at_the_opposite_face_eV": 2.15, "depth_of_the_deepest_atom_whose_bonding_differs_from_the_bulks_angstrom": 5.2, "k_mesh": [6, 6, 1], "largest_force_eV_per_angstrom": 0.031, "relaxation_settled": true, "thickest_mixed_layer_angstrom": 1.4, "contact_atoms": 23, "contact_atoms_over_3.6_angstrom_from_the_semiconductors": 12, "structure_from_the_learned_potential": {"lattice_angstrom": [[4.783, 2.761, 0.0], [-4.783, 2.761, 0.0], [-1.567, -0.942, 41.101]], "species": ["Hf", "Hf", "Hf", "Hf", "Hf", "Hf", "N", "N", "N", "Hf", "Hf", "N", "N", "N", "Ga", "Ga", "Ga", "Ga", "Ga", "Ga", "N", "N", "N", "Ga", "Ga", "Ga", "N", "N", "N", "Ga", "Ga", "Ga", "N", "N", "N", "Ga", "Ga", "Ga", "N", "N", "N", "Ga", "Ga", "Ga", "N", "N", "N", "Ga", "Ga", "Ga", "N", "N", "N", "Ga", "Ga", "Ga", "N", "N", "N", "Hf", "Hf", "Hf", "N", "N", "Hf", "Hf", "Hf", "Hf", "Hf", "Hf", "Hf", "Hf", "Hf", "Hf", "Hf", "Hf"], "cartesian_positions_angstrom": [[-0.014, 3.692, -15.5], [-3.202, 3.692, -15.494], [3.175, 3.693, -15.494], [-0.002, 1.915, -12.951], [-1.54, 4.577, -12.952], [1.535, 4.578, -12.953], [-1.695, 2.713, -11.697], [-0.005, 0.118, -11.697], [1.686, 2.714, -11.697], [3.183, 3.686, -10.396], [-3.194, 3.686, -10.396], [3.064, 1.918, -9.051], [-0.004, 1.708, -9.049], [-3.073, 1.917, -9.05], [-1.506, 2.823, -8.048], [1.499, 2.821, -8.047], [-0.003, 5.422, -8.046], [-1.581, 2.767, -5.538], [0.001, -0.015, -5.538], [1.584, 2.767, -5.539], [-3.188, 3.68, -4.884], [3.188, 3.681, -4.884], [-0.0, 3.681, -4.854], [-3.188, 3.682, -2.917], [3.188, 3.682, -2.917], [0.0, 3.682, -2.917], [-1.594, 2.761, -2.277], [0.0, 0.0, -2.277], [1.594, 2.761, -2.277], [-1.594, 2.761, -0.32], [0.0, 0.0, -0.32], [1.594, 2.761, -0.32], [-3.188, 3.682, 0.32], [3.188, 3.682, 0.32], [0.0, 3.682, 0.32], [-3.188, 3.682, 2.277], [3.188, 3.682, 2.277], [0.0, 3.682, 2.277], [-1.594, 2.761, 2.917], [0.0, 0.0, 2.917], [1.594, 2.761, 2.917], [-1.593, 2.764, 4.861], [0.001, 0.003, 4.861], [1.595, 2.764, 4.861], [-3.188, 3.684, 5.512], [3.188, 3.684, 5.512], [0.0, 3.684, 5.512], [1.595, 0.925, 7.45], [-1.593, 0.924, 7.45], [0.0, 3.686, 7.45], [1.594, 2.766, 8.106], [-4.782, 2.765, 8.106], [-1.595, 2.764, 8.107], [-4.777, 2.764, 10.034], [1.596, 2.772, 10.034], [-1.596, 2.765, 10.035], [1.596, 0.929, 10.698], [-1.59, 0.924, 10.698], [-0.001, 3.686, 10.699], [1.597, 0.96, 12.81], [-1.558, 0.908, 12.81], [-0.025, 3.672, 12.813], [0.003, 1.848, 14.085], [-1.591, 4.607, 14.086], [-0.041, 0.033, 15.383], [-1.546, 2.793, 15.384], [1.599, 2.713, 15.384], [0.014, 3.686, 17.929], [-3.18, 3.675, 17.928], [-1.59, 0.923, 17.928], [1.605, 2.761, 20.491], [-1.584, 2.759, 20.494], [-4.772, 2.759, 20.492], [0.017, 3.677, 23.016], [-3.176, 3.677, 23.016], [-1.58, 0.912, 23.016]]}, "structure_relaxed_in_r2scan": {"lattice_angstrom": [[4.783, 2.761, 0.0], [-4.783, 2.761, 0.0], [-1.587, -0.927, 41.084]], "species": ["Hf", "Hf", "Hf", "Hf", "Hf", "Hf", "N", "N", "N", "Hf", "Hf", "N", "N", "N", "Ga", "Ga", "Ga", "Ga", "Ga", "Ga", "N", "N", "N", "Ga", "Ga", "Ga", "N", "N", "N", "Ga", "Ga", "Ga", "N", "N", "N", "Ga", "Ga", "Ga", "N", "N", "N", "Ga", "Ga", "Ga", "N", "N", "N", "Ga", "Ga", "Ga", "N", "N", "N", "Ga", "Ga", "Ga", "N", "N", "N", "Hf", "Hf", "Hf", "N", "N", "Hf", "Hf", "Hf", "Hf", "Hf", "Hf", "Hf", "Hf", "Hf", "Hf", "Hf", "Hf"], "cartesian_positions_angstrom": [[-0.003, 3.679, -15.532], [-3.192, 3.683, -15.509], [3.187, 3.682, -15.51], [-0.002, 1.896, -12.972], [-1.546, 4.572, -12.971], [1.544, 4.572, -12.973], [-1.707, 2.698, -11.679], [-0.001, 0.131, -11.681], [1.706, 2.698, -11.681], [3.188, 3.683, -10.389], [-3.188, 3.682, -10.39], [3.071, 1.909, -9.009], [-0.001, 1.707, -9.008], [-3.072, 1.909, -9.009], [-1.513, 2.808, -8.024], [1.513, 2.808, -8.024], [-0.0, 5.429, -8.024], [-1.584, 2.769, -5.539], [-0.001, -0.013, -5.539], [1.582, 2.769, -5.539], [-3.189, 3.683, -4.87], [3.188, 3.683, -4.87], [-0.001, 3.683, -4.843], [-3.188, 3.682, -2.917], [3.188, 3.682, -2.917], [0.0, 3.682, -2.917], [-1.594, 2.761, -2.277], [0.0, 0.0, -2.277], [1.594, 2.761, -2.277], [-1.594, 2.761, -0.32], [0.0, 0.0, -0.32], [1.594, 2.761, -0.32], [-3.188, 3.682, 0.32], [3.188, 3.682, 0.32], [0.0, 3.682, 0.32], [-3.188, 3.682, 2.277], [3.188, 3.682, 2.277], [0.0, 3.682, 2.277], [-1.594, 2.761, 2.917], [0.0, 0.0, 2.917], [1.594, 2.761, 2.917], [-1.594, 2.761, 4.861], [0.001, -0.0, 4.861], [1.595, 2.761, 4.861], [-3.188, 3.682, 5.51], [3.189, 3.682, 5.511], [0.001, 3.681, 5.511], [1.596, 0.921, 7.453], [-1.593, 0.92, 7.454], [0.001, 3.681, 7.454], [1.596, 2.761, 8.103], [-4.78, 2.76, 8.101], [-1.594, 2.761, 8.101], [-4.774, 2.759, 10.046], [1.596, 2.764, 10.049], [-1.599, 2.759, 10.046], [1.596, 0.926, 10.673], [-1.586, 0.917, 10.668], [-0.005, 3.679, 10.668], [1.598, 0.96, 12.774], [-1.554, 0.9, 12.759], [-0.034, 3.661, 12.76], [0.006, 1.845, 14.125], [-1.593, 4.606, 14.125], [-0.039, 0.026, 15.418], [-1.547, 2.787, 15.418], [1.598, 2.72, 15.419], [0.007, 3.679, 17.926], [-3.186, 3.686, 17.93], [-1.59, 0.914, 17.925], [1.6, 2.762, 20.52], [-1.59, 2.763, 20.508], [-4.776, 2.763, 20.517], [0.003, 3.677, 23.008], [-3.183, 3.675, 23.01], [-1.586, 0.915, 23.007]]}}], "notes_on_the_results": {"known_limit": "This design's search didn't favour stoichiometric faces.", "notes": ["in cell 1 the two interfaces together hold much more N than the semiconductor's formula gives, as the search could add and remove atoms; a real contact with less N to draw on could have another barrier", "the chemical potentials given are in the middle of the range that the two crystals allow; the search could add or remove atoms at those, as if from a reservoir, and the interface energy includes what that gained; had the two crystals been their only source, with pure elements left over, the same cells would give about −3.5 J/m², or less if those elements reacted in turn", "at electron barriers under 0.29 eV the Fermi level is inside r²SCAN's own conduction band, whose electrons may hold the barrier up"]}, "run_times": ["structure search with the learned potential PET-MAD, 2 runs (76 to 177 atoms): 387 to 463 s each on 16 vCPUs (AMD EPYC, Intel Xeon).", "r²SCAN relaxation in our DFT code (76 atoms): 238 s on 16 vCPUs (AMD EPYC).", "r²SCAN single point in our DFT code (76 atoms): 384 s on 16 vCPUs (AMD EPYC)."]}